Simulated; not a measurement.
{"formula": "Li3BS3", "space_group": "Pnma", "property": "large polarons", "method": {"name": "r²SCAN, by Fröhlich's model and Feynman's solution of it, from the band masses, the Born charges and the vibrations at Γ", "program": "our DFT code", "known_error": "In our tests on six simple semiconductors and halides, the electrons' coupling lay within 20% of the value that follows from measurements in five (listed by Devreese, arXiv:cond-mat/0004497) and was half of it in CuCl (whose measured phonon we took from memory), and holes, edges of d or f bands and compounds of Pb, Bi or Po weren't tested."}, "notes": ["Masses are in electron masses, at the polar phonons' energy from each band edge, and α is the Fröhlich coupling. The model leaves out short-range forces, which can trap a carrier whatever its α.", "Here k is in the reciprocal vectors of the cell that is given.", "The remaining notes are on the crystal's structure and ground state.", "The gap in r²SCAN is typically 20 to 30% too narrow, by our tests."], "caution": "Some of these results are doubtful; see the notes after them.", "values": {"electron_frohlich_coupling": 2.7, "electron_polaron_binding_meV": 147, "electron_polaron_mass_m_e": 3.0, "hole_frohlich_coupling": 2.77, "hole_polaron_binding_meV": 150, "hole_polaron_mass_m_e": 3.2, "mean_longitudinal_polar_phonon_meV": 53}, "structure": {"cell": {"a": 8.117, "b": 10.099, "c": 6.164}, "sites": [["Li", "4c", 0.0045, 0.25, 0.0479], ["Li", "8d", 0.17, 0.5095, 0.6039], ["B", "4c", 0.3809, 0.25, 0.8824], ["S", "4c", 0.2976, 0.25, 0.1584], ["S", "8d", 0.078, 0.5939, 0.2417]], "relaxed_in": "r²SCAN", "starting_structure": "a measured one from the Crystallography Open Database"}, "ground_state": {"method": "r²SCAN", "program": "our DFT code", "energy_above_hull_meV_per_atom": 0, "magnetic_order": "none"}, "notes_on_the_results": {"notes": ["ε∞ is 3.57 and ε₀ is 6.56, and 1/ε∞ − 1/ε₀, as a mean over directions, is 0.128. The longitudinal polar modes that screen most lie between 30 and 107 meV. One mean stands for them only roughly.", "Electrons, at the zone-boundary point k = (0, 0, 0.5): the conductivity mass is 1.7, and α uses ⟨√m⟩² = 1.6, over 2 bands. Summed over the polar modes, α is 2.70, and with a mean phonon of 52 meV the length √(ħ/2mω) is 6.7 Å. The polaron is bound by 147 meV, and its mass is 3.0. The bands' mixing, which is left out, would make the polaron heavier. By direction and band, the masses run from about 1.0 to 3.3 or more, so one mass stands for them only roughly.", "Holes, at a point near k = (0, 0, 0.33): the conductivity mass is 1.7, and α uses ⟨√m⟩² = 1.7. Summed over the polar modes, α is 2.77, and with a mean phonon of 52 meV the length √(ħ/2mω) is 6.6 Å. The polaron is bound by 150 meV, and its mass is 3.2. With the band's anisotropy, the coupling adds to the polaron's mass, to first order, as α = 3.11 would in a round band. By direction and band, the masses run from about 1.1 to 5.5 or more, so one mass stands for them only roughly.", "Each band within 0.12 eV of an edge is calculated out to 0.4 Å⁻¹ from it, and interpolated smoothly between the calculated directions. The conductivity mass is from the carriers' mean squared speed in those bands, by Boltzmann's weights. Their kT is set to two fifths of the phonons' energy, so that a parabolic band's current would be carried at that energy.", "For the coupling and the range of masses, a band is taken as a parabola in each direction, which understates α and the polaron's mass where it flattens further out. Where it doesn't reach the phonons' energy, the parabola is fitted where it comes nearest to that, and is rough. In the coupling, a split-off band counts by its Boltzmann factor at 300 K, or is left out if it's over 0.04 eV away and flat in some direction. A polaron's mass is the conductivity mass times the factor that Feynman's whole solution gives for the ellipsoid that best fits its band.", "The remaining notes are on the crystal's structure and ground state.", "Only estimates put some other structures of this formula higher, so one may still be lower. They rest partly on a stored DFT result in ABINIT's r²SCAN, shifted by a fit to the scale of our DFT code's r²SCAN, and partly on a structure that a learned potential relaxed, and DFT didn't."]}, "run_times": {"this_property": ["Our DFT code, r²SCAN DFPT Γ-point phonons, permittivity and Born charges with their ground state (28 atoms, 24 k-points, further k-points of its own for the field's response): 48 s on 16 vCPUs (AMD EPYC).", "Our DFT code, r²SCAN single point with band energies, 2 runs (28 atoms, 24 k-points): 11 s (bands at 56 k-points) and 18 s (bands at 105 k-points) on 16 vCPUs (AMD EPYC).", "Together these used 21 vCPU-minutes."]}}